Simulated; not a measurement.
{"formula": "GaSb", "space_group": "F-43m", "property": "sound speeds, the Debye temperature, and rough estimates of the thermal conductivity", "method": {"name": "Christoffel's equation for sound, starting from the crystal as relaxed in rev-vdW-DF2", "program": "VASP 6.6.1", "run_in": "rev-vdW-DF2", "by_quantity": ["Debye temperature, longitudinal speed of sound, transverse speed of sound: rev-vdW-DF2, from the elastic constants"], "in_general": "The elastic constants, from strained cells in the ground state's own method, give the speeds and the Debye temperature. Cahill's model gives the conductivity of a glass, and Slack's formula a rough one for the crystal, with no scattering calculated and the anharmonicity guessed from Poisson's ratio. In our test on 51 measured crystals, with r²SCAN's elastic constants, Slack's was typically off by a factor of 2.6, either way. The ground state's own program gives the stresses. Our own scripts fit the elastic constants to them, and apply the published formulas."}, "values": {"longitudinal_sound_speed_of_a_polycrystal_in_km/s": 3.97, "shear_sound_speed_of_a_polycrystal_in_km/s": 2.32, "Debye_mean_of_the_sound_speeds_in_km/s": 2.55, "highest_sound_speed_in_any_direction_in_km/s": 4.2, "lowest_sound_speed_in_any_direction_in_km/s": 1.93, "acoustic_impedance_of_a_polycrystal_in_MRayl": 21.4, "Debye_temperature_from_the_elastic_constants_in_K": 246, "least_lattice_thermal_conductivity_at_300_K_by_Cahill's_model_in_W/(m_K)": 0.48, "lattice_thermal_conductivity_at_300_K_by_Slack's_formula_in_W/(m_K)": null}, "structure": {"cell": {"a": 6.178}, "sites": [["Ga", "4a", 0, 0, 0], ["Sb", "4c", 0.25, 0.25, 0.25]], "relaxed_in": "rev-vdW-DF2", "starting_structure": "a calculated one from the Materials Project"}, "notes_on_the_results": {"notes": ["Sound, from the elastic constants by VASP's rev-vdW-DF2: in a polycrystal 3.97 km/s lengthwise and 2.32 in shear, from a bulk modulus of 46.2 GPa, a shear modulus of 28.9 GPa and a density of 5.39 g/cm³. Its acoustic impedance is 21.4 MRayl.", "The three waves' speeds in km/s are 3.68, 2.61 and 2.61 along a. Over all directions they range from 1.93 to 4.20.", "Debye temperature: 246 K, from a mean speed of 2.55 km/s, which is over the single crystal's directions and weights the slowest waves most.", "Cahill's model gives 0.48 W/(m K) at 300 K for the conductivity that its lattice would have as a glass, which is roughly the least that it could have.", "In rev-vdW-DF2 it is a metal, whose electrons carry and scatter heat, so Slack's estimate is left out."]}, "run_times": {"this_calculation": ["The learned potential PET-OMat, finite-difference Hessian to precondition DFT's relaxation, 2 runs (2 atoms): 9 s each on 4 vCPUs (AMD EPYC).", "VASP, rev-vdW-DF2 relaxation in a fixed cell for the elastic constants, 2 runs (2 atoms, 19×19×19 k-mesh, 3 steps): 3.8 to 4.5 min each on 16 vCPUs.", "Together these used 2.2 vCPU-hours."]}}